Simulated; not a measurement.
{"formula": "LaSe", "space_group": "Fm-3m", "property": "Bader charges", "method": {"name": "r²SCAN+rVV10, with Bader's analysis of the density", "program": "our DFT code", "known_error": "In our tests on over 100 crystals, our DFT code's and VASP's mean charges of an element differed by 0.01 e in the median, and by about 0.3 e at most, in perchlorates, where our DFT code's match a calculation with all the electrons."}, "notes": ["A Bader charge is not an oxidation state: in a salt it's usually smaller, and in an alloy it also counts how the atoms share the space.", "Our own script averages the atoms' charges, and gives any maximum of the density on a bond between two like atoms of a non-metal or metalloid to those atoms.", "Electrons between the atoms, as in an electride, count as an atom's unless the density has a maximum there."], "values": {"mean_charges_e": {"La": 1.54, "Se": -1.54}, "mean_basin_volumes_Å3": {"La": 23.5, "Se": 32.7}}, "structure": {"cell": {"a": 6.08}, "sites": [["La", "4a", 0, 0, 0], ["Se", "4b", 0.5, 0.5, 0.5]], "relaxed_in": "r²SCAN+rVV10", "starting_structure": "a measured one from the Crystallography Open Database"}, "ground_state": {"method": "r²SCAN+rVV10", "program": "our DFT code", "energy_above_hull_meV_per_atom": 0, "magnetic_order": "none"}, "run_times": {"this_property": ["Our DFT code, r²SCAN+rVV10 single point with Bader charges (2 atoms, 16×16×16 k-mesh): 7 s on 4 vCPUs (Intel Xeon)."]}}